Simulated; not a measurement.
{"formula": "C14H12N2O4", "space_group": "P-1", "property": "Bader charges", "method": {"name": "r²SCAN+rVV10, with Bader's analysis of the density", "program": "our DFT code", "known_error": "In our tests on over 100 crystals, our DFT code's and VASP's mean charges of an element differed by 0.01 e in the median, and by about 0.3 e at most, in perchlorates, where our DFT code's match a calculation with all the electrons."}, "notes": ["Sites are numbered by element in the order of the structure's list, and are given only where an element's atoms differ by 0.05 e or more.", "A Bader charge is not an oxidation state: in a salt it's usually smaller, and in an alloy it also counts how the atoms share the space.", "Our own script averages the atoms' charges, and gives any maximum of the density on a bond between two like atoms of a non-metal or metalloid to those atoms.", "The remaining notes are on the crystal's structure and ground state.", "In a crystal of molecules, the gap in r²SCAN+rVV10 was typically 35 to 45% narrower than by G₀W₀ in our tests."], "structure": {"cell": {"a": 3.745, "b": 8.785, "c": 9.513, "alpha": 108.91, "beta": 94.84, "gamma": 99.5}, "sites": [["C", "2i", 0.0572, 0.4972, 0.2109], ["C", "2i", 0.2217, 0.4302, 0.306], ["C", "2i", 0.237, 0.0551, 0.8459], ["C", "2i", 0.246, 0.758, 0.3829], ["C", "2i", 0.4109, 0.5331, 0.4471], ["C", "2i", 0.4162, 0.9656, 0.9293], ["C", "2i", 0.4207, 0.7012, 0.484], ["H", "2i", 0.0925, 0.5807, 0.8985], ["H", "2i", 0.1311, 0.2659, 0.8483], ["H", "2i", 0.1939, 0.2981, 0.2704], ["H", "2i", 0.2419, 0.8873, 0.4093], ["H", "2i", 0.3988, 0.8363, 0.8684], ["H", "2i", 0.4374, 0.2097, 0.4104], ["O", "2i", 0.063, 0.9806, 0.72], ["O", "2i", 0.2746, 0.2135, 0.9168], ["N", "2i", 0.0678, 0.6586, 0.2483]], "relaxed_in": "r²SCAN+rVV10", "starting_structure": "a measured one from the Crystallography Open Database"}, "values": {"mean_charges_e": {"C": 0.38, "H": 0.19, "O": -1.24, "N": -1.34}, "charges_of_unlike_sites_e": {"C1": 0.54, "C2": -0.03, "C3": 1.69, "C4": 0.54, "C5": -0.01, "C6": -0.03, "C7": -0.01, "H1": 0.09, "H2": 0.63, "H3": 0.09, "H4": 0.12, "H5": 0.09, "H6": 0.12}, "mean_basin_volumes_Å3": {"C": 9.3, "H": 5.0, "O": 17.1, "N": 14.1}}, "ground_state": {"method": "r²SCAN+rVV10", "program": "our DFT code", "energy_above_hull_meV_per_atom": 216, "magnetic_order": "none"}, "notes_on_the_results": {"notes": ["The remaining notes are on the crystal's structure and ground state.", "Its volume ends 6% smaller than in the measured structure from which it began. The calculation leaves out thermal and zero-point expansion."]}, "run_times": {"this_property": ["Our DFT code, r²SCAN+rVV10 single point with Bader charges (32 atoms, 160 k-points): 17 s on 16 vCPUs (AMD EPYC)."]}}